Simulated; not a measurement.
{"formula": "Al2SnS4", "space_group": "Cccm", "property": "Seebeck coefficient against doping and temperature", "of": {"carriers": "holes"}, "method": {"name": "Boltzmann equation at a constant relaxation time, on r²SCAN's bands with spin–orbit coupling", "program": "The DFT code and BoltzTraP2 26.3.1", "known_error": "In our only tests with gaps over 1 eV in r²SCAN, on three oxides and TiCoSb, whose gaps reach 2.2 eV, it fell short of all 14 measured coefficients, typically by a third. Our checks add no k-points between the lines that a note describes, so a value can occasionally be off by several times what they show, above all where many bands cross near an edge, as in a supercell."}, "notes": ["Each mass is that of one parabolic band with as many holes and the same conductivity or Seebeck coefficient.", "The values without an axis are for grains of all orientations side by side.", "While one sign of carrier conducts, the coefficient depends on how the relaxation time changes with energy, and not on its length. The second set of values has scattering in proportion to the density of states, which in doped crystals missed measurements by more, nearly always falling short, and sometimes had the wrong sign.", "Doping only moves the Fermi level in the static crystal's bands, which is crude at 10²¹ per cm³. Phonon drag and polarons are left out, and whether the crystal can be so doped or so heated isn't calculated.", "The remaining notes are on the crystal's structure and ground state.", "The gap in r²SCAN is typically 20 to 30% too narrow, by our tests."], "values": {"net_doping_per_cm3": [1e+18, 1e+19, 1e+20, 1e+21], "seebeck_coefficient_microvolt_per_K": {"300 K": [418, 229, 108, 41], "600 K": [563, 369, 204, 75], "900 K": [645, 448, 262, 99]}, "seebeck_coefficient_with_scattering_by_density_of_states_microvolt_per_K": {"300 K": [355, 166, 20, 21], "600 K": [454, 259, 86, 32], "900 K": [529, 332, 148, 44]}, "seebeck_coefficient_by_axis_microvolt_per_K": {"a": {"300 K": [413, 224, 102, 43], "600 K": [557, 363, 201, 86], "900 K": [648, 451, 267, 117]}, "b": {"300 K": [410, 220, 95, 31], "600 K": [543, 349, 184, 61], "900 K": [623, 426, 242, 85]}, "c": {"300 K": [429, 241, 121, 46], "600 K": [583, 389, 221, 80], "900 K": [661, 463, 275, 103]}}, "conductivity_over_relaxation_time_1e18_per_ohm_m_s": {"300 K": [0.055, 0.53, 4.4, 29], "600 K": [0.043, 0.42, 3.8, 26], "900 K": [0.034, 0.34, 3.2, 24]}, "conductivity_over_relaxation_time_by_axis_1e18_per_ohm_m_s": {"a": {"300 K": [0.023, 0.22, 1.7, 11], "600 K": [0.017, 0.17, 1.5, 10], "900 K": [0.014, 0.13, 1.3, 9.8]}, "b": {"300 K": [0.077, 0.74, 5.6, 29], "600 K": [0.054, 0.53, 4.5, 26], "900 K": [0.039, 0.39, 3.6, 23]}, "c": {"300 K": [0.064, 0.63, 5.9, 47], "600 K": [0.057, 0.57, 5.4, 44], "900 K": [0.05, 0.5, 4.8, 39]}}, "fermi_level_below_the_valence_band_top_eV": {"300 K": [-0.06, 0.01, 0.12, 0.29], "600 K": [-0.19, -0.07, 0.07, 0.28], "900 K": [-0.36, -0.18, 0.01, 0.26]}, "conductivity_mass_in_electron_masses": {"300 K": [0.52, 0.53, 0.64, 0.98], "600 K": [0.66, 0.67, 0.74, 1.1], "900 K": [0.82, 0.83, 0.88, 1.2]}, "seebeck_mass_in_electron_masses": {"300 K": [0.55, 0.57, 0.85, 1.4], "600 K": [0.85, 0.88, 1.1, 1.3], "900 K": [1.1, 1.1, 1.2, 1.2]}, "highest_power_factor_over_relaxation_time_1e10_W_per_m_K2_s": {"300 K": 9.3, "600 K": 21, "900 K": 30}, "doping_at_that_power_factor_per_cm3": {"300 K": 4e+20, "600 K": 4e+20, "900 K": 4e+20}, "seebeck_coefficient_at_that_power_factor_microvolt_per_K": {"300 K": 84, "600 K": 131, "900 K": 161}, "with_a_coefficient_of_at_least_100_microvolt_per_K": {"highest_power_factor_over_relaxation_time_1e10_W_per_m_K2_s": {"300 K": 7.2}, "doping_at_that_power_factor_per_cm3": {"300 K": 2e+20}, "seebeck_coefficient_at_that_power_factor_microvolt_per_K": {"300 K": 100}}, "gap_of_these_bands_eV": 2.18}, "structure": {"cell": {"a": 5.939, "b": 10.338, "c": 10.358}, "sites": [["Al", "8l", 0.0013, 0.2622, 0], ["Sn", "4a", 0, 0, 0.25], ["S", "8k", 0.25, 0.25, 0.1651], ["S", "8l", 0.2312, 0.9141, 0]], "relaxed_in": "r²SCAN", "starting_structure": "a guess, made by putting other elements into another crystal's structure, and relaxing or resizing it with learned potentials"}, "ground_state": {"method": "r²SCAN", "program": "dft", "energy_above_hull_meV_per_atom": 38, "magnetic_order": "none"}, "notes_on_the_results": {"notes": ["The bands have a gap of 2.18 eV, against a gap of 2.26 eV without spin–orbit coupling.", "Within 0.3 eV of their top, the valence bands have maxima at the zone-boundary point k = (0, 1, 0) (one valley) and at the zone-boundary point k = (0.5, 0.5, 0) (2 valleys, 0.17 eV lower). Here k is in the reciprocal axes of the conventional cell. Valleys with a barrier of under 15 meV between them count as one. Where two bands cross, the interpolation can make the crossing look like a valley.", "The sums count the calculated bands' states within 1.2 eV of the band edges, with BoltzTraP2's limit on the Fermi function's argument (fd._FD_XMAX) set to 60. For the second set, our script finds the mean squared velocity at each energy in bins of 0.005 meV, on up to eight randomly shifted k-meshes.", "BoltzTraP2 interpolated the bands from 423 k-points that symmetry leaves distinct, and misses further points near the edges by about 1 meV. The crystal's lattice planes lie up to 10.4 Å apart, so each k-point near a band edge was put on a line of 12 across the zone, at right angles to those planes. As a check, the sums were repeated with lines of half as many, and with a Fourier series that is smoother from one line to the next, each time with other random shifts. That changes the given tables of Seebeck coefficients and conductivities by 2% or less, with a coefficient's size taken as at least 86 μV/K and at most 500.", "The highest power factor is sought among the dopings of 10¹⁷ to 10²¹ per cm³ that give the coefficient the carriers' own sign, and leave the Fermi level within 0.5 eV of the gap. At 300 K its coefficient is under 100 μV/K in size, so the carriers' own conduction of heat would leave a poor thermoelectric."]}, "run_times": {"this_property": ["r²SCAN+SOC single point with band energies, 3 runs (14 atoms, 32 k-points): from 13 s (bands at 28 k-points) to 37 s (bands at 102 k-points) on 16 vCPUs (AMD EPYC), summing to 68 s.", "r²SCAN+SOC single point with band energies, 2 runs (14 atoms, 32 k-points): 73 s (bands at 139 k-points) and 2.1 min (bands at 140 k-points) on 16 vCPUs (Intel Xeon).", "BoltzTraP2, band interpolation and Boltzmann transport, 3 runs (14 atoms, 10 bands): from 8 s (423 irreducible k-points) to 11 s (292 irreducible k-points) on 4 vCPUs (AMD EPYC), summing to 29 s.", "BoltzTraP2, band interpolation and search for valleys (14 atoms, 10 bands, 150 irreducible k-points): 2 s on 4 vCPUs (AMD EPYC).", "Together these used 73 vCPU-minutes."]}}